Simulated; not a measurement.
{"formula": "LaCo2Zn", "space_group": "Pmma", "property": "electric field gradients and quadrupole couplings", "method": {"name": "r²SCAN", "program": "dft", "known_error": "In our tests on 74 crystals, none a known magnet or with a U, 83 quadrupole couplings lay typically 10% from the measured ones, but small ones can be far off, and in four salts with nearly degenerate d orbitals Fe's Mössbauer splittings were mostly 1.6 to 3 times too large."}, "notes": ["The gradients are for atoms at rest. Vzz is the tensor's principal value of largest size. A coupling is the size of eQVzz/h, for the isotope's tabulated quadrupole moment Q (Stone, IAEA, INDC(NDS)-0833, 2021). A site's number counts its element's sites in the structure's order.", "The gradients are those of the magnetic state, whose order, uneven filling of the orbitals or slight distortion can give a site a gradient or an asymmetry that the structure's symmetry forbids. Where it makes a site's atoms differ, the largest is given. An NQR line leaves out the hyperfine field of that order, which would split it.", "The remaining notes are on the crystal's structure and ground state.", "r²SCAN can give a metal moments that are too large, or that the real one lacks, and can choose the wrong order."], "caution": "Some of these results are doubtful; see the notes after them.", "structure": {"cell": {"a": 5.017, "b": 3.978, "c": 7.219}, "sites": [["La", "2e", 0.25, 0, 0.3231], ["Co", "2b", 0, 0.5, 0], ["Co", "2e", 0.25, 0, 0.9276], ["Zn", "2f", 0.25, 0.5, 0.6911]], "relaxed_in": "r²SCAN", "starting_structure": "a calculated one from the Alexandria database"}, "values": {"sites": {"La": {"Vzz_1e21_V_per_m2": 1.43, "asymmetry": 0.17, "isotope": "139La", "quadrupole_coupling_size_MHz": 7.11, "highest_NQR_line_MHz": 1.52}, "Co1": {"Vzz_1e21_V_per_m2": 6.0, "asymmetry": 0.12, "Vzz_axis": "at 81° to its shortest bond (to Co)", "isotope": "59Co", "quadrupole_coupling_size_MHz": 61.0, "highest_NQR_line_MHz": 13.0}, "Co2": {"Vzz_1e21_V_per_m2": -1.8, "asymmetry": 0.32, "Vzz_axis": "along b", "isotope": "59Co", "quadrupole_coupling_size_MHz": 18.2, "highest_NQR_line_MHz": 3.87}, "Zn": {"Vzz_1e21_V_per_m2": -4.28, "asymmetry": 0.96, "isotope": "67Zn", "quadrupole_coupling_size_MHz": 12.6, "highest_NQR_line_MHz": 3.36}}}, "ground_state": {"method": "r²SCAN", "program": "dft", "energy_above_hull_meV_per_atom": 0, "magnetic_order": "ferromagnetic", "kind_of_order_is_decided_in_this_method": false}, "notes_on_the_results": {"notes": ["By Löwdin's projections, Co1's d orbitals hold 7.76 electrons, and dxy + dx²−y² − (dxz + dyz)/2 − dz² is −0.02, with z along the axis of Vzz; Co2's d orbitals hold 7.78 electrons, and dxy + dx²−y² − (dxz + dyz)/2 − dz² is +0.05, with z along the axis of Vzz. These counts move charge from anions to cations, so they compare only between sites with like neighbours, and to about 0.03 electron. A positive imbalance makes Vzz more positive, but uneven p orbitals, which aren't counted, often outweigh it.", "At La and Zn, a coarser mesh of k-points may change the gradient by up to a quarter, or by 0.04 × 10²¹ V/m² where it is small.", "Where the asymmetry is near 1, Vzz's sign and axis say little.", "The remaining notes are on the crystal's structure and ground state.", "The magnetic order is undecided, since the lowest states are too close to rank with confidence."]}, "run_times": {"this_property": ["r²SCAN single point with electric field gradients, 2 runs (8 atoms, spin-polarised): 74 s (1,296 k-points) and 1.9 min (2,688 k-points) on 16 vCPUs (AMD EPYC).", "r²SCAN single point (8 atoms, 660 k-points, spin-polarised): 44 s on 16 vCPUs (AMD EPYC).", "Together these used 62 vCPU-minutes."]}}